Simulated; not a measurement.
{"film": "amorphous In–Ga oxide (In:Ga = 1:1)", "defect": "an oxygen vacancy", "method": "Plane-wave PAW DFT in VASP 6.6.1, with the potentials In_d, Ga_d_GW, Zn, O and H, at 450 eV, in a periodic amorphous cell of about 72 metal atoms, made self-consistent at the one k-point (¼, ¼, ¼). Each run begins with a rough one in PBEsol, which in a charged cell gives a BRMIX warning, as it starts from neutral atoms. Every run is a single point at a structure that r²SCAN relaxed in our DFT code, in a cell that a learned potential had quenched. A defect's structure is a minimum from a search about one site. It needn't be the lowest there, nor its charge the stable one. The cell has one defect for about 100 O, and a uniform background cancels any charge. Its O are matched to the perfect film's by the least movement, which also names any vacant site, and a distance from the defect is from the nearest of that site and its H. The O K edge is the absorption of X-rays by one O's 1s electron, in the dipole approximation, as the mean of three polarisations. The cell is made self-consistent, without spin, with a whole 1s electron or half of one taken from that O and from the cell, in the meta-GGA r²SCAN or LAK. With that density held, the empty levels are found at four special k-points. A line's energy is its level, plus the cost in total energy of the whole hole in the same functional, plus one constant for each method, which puts crystalline ZnO's highest peak at 537.6 eV, the median of seven published spectra, which span 1.1 eV. Lines are Gaussians, 1 eV wide at half height, and there are no vibrations or excitations of a second electron. Everything is for 528 to 548 eV. The edge is where the cross-section first reaches 0.25 Mb, the mean energy is weighted by it, and a peak is a maximum that stands out by 3% of the highest. An initial-state shift is the depth of r²SCAN's 1s level with no hole, less the mean in the perfect cell. For that, the levels of the half of the atoms that lie furthest from the defect are aligned with the perfect cell's. The O is the hydroxyl's, or at a vacancy the one within 4 Å whose level the vacancy changes most, up or down. It's compared with the O at the same site of the perfect film. A film's spectrum would be the mean over all its O. The initial-state shifts aren't corrected for the charged defect's periodic images or background. In, Ga and Zn count as bonded to O within 2.65, 2.35 and 2.5 Å, and to H within 2.45, 2.2 and 2.25, and H to O within 1.3.", "film's_making": "The film is modelled by 8 cubic, periodic and stoichiometric cells of 180 atoms, with no surface and no hydrogen of their own. A learned potential cooled each from a melt, at 10 K/ps from 1,900 to 700 K, at no pressure. r²SCAN relaxed the cells to zero pressure, though a cube keeps a shear stress of about 1 GPa, and aged them: it put a vacancy (neutral, and +2) or a proton at each O, or a hydride beside each metal atom, relaxed, undid that and relaxed again, and kept any form that was over 0.04 eV lower with no O–O or metal–metal bond. A wider search can still find lower ones. A sputtered or ALD film isn't made so, and its structure may differ.", "known_errors": "At three sites in r²SCAN with a whole hole, a 3×3×3 mesh in place of the four k-points changed the cross-section by 1% on average, and moved the edge and peaks by at most 0.1 eV, though a faint peak can come or go. No larger cell was tried, and no second code has repeated a spectrum.", "lab_check": "Six measured peaks of crystalline β-Ga₂O₃, In₂O₃ and Mg(OH)₂ were compared with our nearest ones. On the scale that we had fixed beforehand, from the highest peaks of ZnO and MgO, r²SCAN's with a whole hole were 1.0 eV off on average, or 30% of the peaks' spacing, which misses our bar of 15%. That matched different peaks of MgO, so after seeing the spectra we set the scale here on ZnO alone. On it the miss is 0.5 eV (15%) with a whole hole in either functional, which is no fresh test. Half a hole does as well on the oxides, but gives no separate first peak in the hydroxide. The heights weren't checked, and we found no measured spectrum of a film like these or of a defect.", "series": "O K edges: oxygen vacancies in amorphous In–Ga oxide (In:Ga = 1:1)", "cell": {"name": "cell 5, site 122", "atoms_with_no_defect": "In36 Ga36 O108", "side_Å": 13.21, "film's_density_g/cm³": 6.02}, "charge": "+2", "metals_about_the_vacant_site_in_the_perfect_film": "Ga3", "atoms_within_4_Å_of_the_defect_or_described_below,_by_their_numbers_in_this_cell,_xyz_in_Å": "the vacant site: 0.00 0.00 0.00; O 152: 0.55 -0.06 1.47; Ga 45: 0.59 1.76 1.12; Ga 68: 1.70 -1.23 0.60; O 156: -2.37 0.31 -0.96; Ga 44: -2.57 -0.87 0.49; O 84: -0.84 2.62 0.41; Ga 55: -1.67 2.06 -1.10; O 139: 2.84 -0.69 -0.80; O 137: 1.14 -2.85 0.08; O 95: 2.12 2.25 0.22; O 171: -1.79 -2.58 0.60; O 161: -2.40 -0.09 2.16; O 100: -0.53 2.25 -2.56; O 174: 0.26 -0.59 -3.42; Ga 52: -0.50 -3.41 -0.50; In 15: -0.64 -0.45 3.40; O 159: -1.07 -2.92 -2.15; In 6: 2.31 -0.70 -2.95; O 122: 0.39 2.82 2.65; O 157: 3.17 -1.38 1.80", "O": "atom 157", "is": "the most changed O within 4 Å", "neighbours_(and_how_many_O_each_metal_has)": "Ga at 1.90 Å (4 O), Ga at 1.94 Å (4 O), Ga at 2.03 Å (6 O), In at 2.38 Å (6 O)", "from_the_defect_Å": 3.9, "in_the_perfect_film": "Ga at 1.95 Å (6 O), Ga at 2.00 Å (5 O), Ga at 2.02 Å (5 O), In at 2.33 Å (6 O)", "moved_from_there_Å": 0.1, "initial-state_shift_in_r²SCAN_eV": 1.02, "of_which_the_change_from_the_perfect_film_eV": 0.7, "absorption_in_the_perfect_film": {"cross-section_in_Mb_at_every_0.5_eV_from_528_eV": {"r²SCAN, whole hole": "0.00 0.00 0.00 0.00 0.00 0.00 0.01 0.03 0.09 0.21 0.41 0.67 0.95 1.17 1.21 0.98 0.72 0.69 0.74 0.72 0.69 0.73 0.79 0.88 0.96 0.89 0.73 0.62 0.55 0.47 0.40 0.33 0.28 0.27 0.28 0.29 0.28 0.27 0.29 0.32 0.34", "r²SCAN, half a hole": "0.00 0.00 0.00 0.00 0.00 0.01 0.03 0.07 0.13 0.23 0.37 0.57 0.83 1.08 1.17 0.99 0.82 0.81 0.81 0.80 0.81 0.86 0.92 1.04 1.16 1.17 1.05 0.93 0.79 0.64 0.50 0.39 0.36 0.37 0.37 0.35 0.33 0.33 0.35 0.38 0.37", "LAK, whole hole": "0.00 0.00 0.00 0.00 0.00 0.00 0.01 0.03 0.09 0.21 0.41 0.66 0.92 1.13 1.17 0.97 0.73 0.68 0.72 0.68 0.65 0.70 0.74 0.82 0.91 0.86 0.72 0.61 0.55 0.47 0.40 0.33 0.28 0.27 0.28 0.28 0.27 0.27 0.28 0.31 0.32"}, "peaks_in_eV_(and_Mb)": {"r²SCAN, whole hole": "534.8 (1.23), 537.1 (0.74), 540.0 (0.97)", "r²SCAN, half a hole": "534.9 (1.17), 540.3 (1.18)", "LAK, whole hole": "534.8 (1.18), 537.0 (0.72), 540.1 (0.91)"}, "edge_eV": {"r²SCAN, whole hole": 532.63, "r²SCAN, half a hole": 532.59, "LAK, whole hole": 532.61}, "mean_energy_eV": {"r²SCAN, whole hole": 538.74, "r²SCAN, half a hole": 539.14, "LAK, whole hole": 538.74}}, "absorption_with_the_defect": {"cross-section_in_Mb_at_every_0.5_eV_from_528_eV": {"r²SCAN, whole hole": "0.00 0.00 0.00 0.00 0.00 0.00 0.00 0.01 0.04 0.11 0.26 0.49 0.76 1.13 1.45 1.31 0.99 0.85 0.83 0.92 0.89 0.86 0.89 0.86 0.70 0.65 0.65 0.55 0.43 0.37 0.33 0.30 0.28 0.24 0.20 0.20 0.22 0.24 0.25 0.27 0.30", "r²SCAN, half a hole": "0.00 0.00 0.00 0.00 0.00 0.00 0.01 0.03 0.07 0.15 0.26 0.37 0.53 0.87 1.24 1.32 1.12 0.95 1.01 1.04 1.02 1.08 1.19 1.12 1.00 1.00 0.93 0.77 0.64 0.52 0.44 0.40 0.34 0.28 0.25 0.26 0.27 0.28 0.29 0.32 0.35", "LAK, whole hole": "0.00 0.00 0.00 0.00 0.00 0.00 0.00 0.01 0.05 0.12 0.27 0.49 0.74 1.10 1.40 1.31 1.02 0.82 0.78 0.84 0.82 0.81 0.86 0.83 0.68 0.64 0.64 0.53 0.42 0.36 0.33 0.30 0.28 0.23 0.21 0.20 0.22 0.24 0.25 0.26 0.29"}, "peaks_in_eV_(and_Mb)": {"r²SCAN, whole hole": "535.1 (1.46), 537.6 (0.93)", "r²SCAN, half a hole": "535.3 (1.34), 539.1 (1.19)", "LAK, whole hole": "535.1 (1.42), 539.2 (0.86)"}, "edge_eV": {"r²SCAN, whole hole": 532.97, "r²SCAN, half a hole": 532.97, "LAK, whole hole": 532.95}, "mean_energy_eV": {"r²SCAN, whole hole": 538.48, "r²SCAN, half a hole": 538.95, "LAK, whole hole": 538.48}}, "change_from_the_perfect_film_eV": {"edge": {"r²SCAN, whole hole": 0.35, "r²SCAN, half a hole": 0.38, "LAK, whole hole": 0.33}, "mean energy": {"r²SCAN, whole hole": -0.26, "r²SCAN, half a hole": -0.19, "LAK, whole hole": -0.26}}, "run_times": ["r²SCAN ground state, with core levels and field gradients, in VASP, 2 runs (179 to 180 atoms): 792 to 880 s each on 16 vCPUs (AMD EPYC, Intel Xeon).", "r²SCAN single point with a core hole, and its absorption at that density, in VASP, 2 runs (179 to 180 atoms): 2,032 to 2,068 s each on 16 vCPUs (AMD EPYC, Intel Xeon).", "r²SCAN single point with half a core hole, and its absorption at that density, in VASP, 2 runs (179 to 180 atoms): 1,958 to 2,655 s each on 16 vCPUs (AMD EPYC).", "LAK single point with a core hole, and its absorption at that density, in VASP, 2 runs (179 to 180 atoms): 3,288 to 3,532 s each on 16 vCPUs (Intel Xeon).", "LAK ground state, with core levels and field gradients, in VASP, 2 runs (179 to 180 atoms): 625 to 900 s each on 16 vCPUs (AMD EPYC)."]}